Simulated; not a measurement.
{"formula": "RbCeIn2Cl6", "space_group": "R3", "property": "effective masses", "method": {"name": "r²SCAN+U without spin–orbit coupling or phonons, as the bare bands' conductivity masses, averaged over each edge's carriers at 300 K", "program": "The DFT code and BoltzTraP2 26.3.1"}, "notes": ["A carrier's mass is the harmonic mean over directions.", "The distance to the next band is the least at one k-point, among the states within 0.1 eV of the edge.", "A density-of-states mass is that of one band with both spins which would hold as many carriers.", "Spin–orbit coupling on its heavy atoms can change the masses markedly.", "The moments are held in their order, which a real crystal may have lost at 300 K. Another order, even of nearly the same energy, can halve or double a heavy mass.", "Values are capped at 50 mₑ. A heavier mass is only rough, and the interpolation's noise can make it far too light.", "These masses can depend strongly on the U, and with the same U two codes differed by a quarter in one of our tests. Real carriers in such a crystal may hop as small polarons, which are left out.", "Coordinates of k are in the reciprocal axes of the conventional cell.", "The remaining notes are on the crystal's structure and ground state.", "In our tests on UO₂, CeO₂ and CeF₃, the gap in r²SCAN+U was about 1 to 3 eV too narrow (against the measured gaps in Chen and Kaltsoyannis, J. Phys. Chem. C 126, 11426, 2022; Lukens et al., Chemical Science, 2023; and Itoh et al., Journal of Luminescence, 2009).", "r²SCAN+U can choose the wrong magnetic order, or give one to a crystal that really has none."], "caution": "Some of these results are doubtful; see the notes after them.", "structure": {"cell": {"a": 8.03, "c": 19.168}, "sites": [["Rb", "3a", 0, 0, 0], ["Ce", "3a", 0, 0, 0.4839], ["In", "3a", 0, 0, 0.271], ["In", "3a", 0, 0, 0.7797], ["Cl", "9b", 0.0043, 0.2618, 0.3864], ["Cl", "9b", 0.0045, 0.6011, 0.2192]], "relaxed_in": "r²SCAN+U (U = 1 eV on Ce)", "starting_structure": "a calculated one from the Alexandria database"}, "values": {"electron_mass_mₑ": "over 50", "electron_masses_by_direction_mₑ": {"in the ab plane": "over 50", "along c": "over 50"}, "electron_density_of_states_mass_mₑ": 40, "effective_density_of_conduction_states_at_300_K_per_cm3": 6.3e+21, "conduction_bottom_at": "zone-boundary point k = (0.5, 0, 0.5)", "distance_to_the_next_conduction_band_of_its_spin_eV": 0.0, "distance_to_the_conduction_bottom_of_the_other_spin_eV": 0.82, "hole_mass_mₑ": "over 50", "hole_masses_by_direction_mₑ": {"in the ab plane": "over 50", "along c": "over 50"}, "hole_density_of_states_mass_mₑ": 21, "effective_density_of_valence_states_at_300_K_per_cm3": 2.4e+21, "valence_top_at": "zone-boundary point k = (0, 0, 1.5)", "distance_to_the_next_valence_band_of_its_spin_eV": 0.67, "distance_to_the_valence_top_of_the_other_spin_eV": 0.67}, "ground_state": {"method": "r²SCAN+U", "program": "dft", "energy_above_hull_meV_per_atom": 54, "magnetic_order": "ferromagnetic", "kind_of_order_is_decided_in_this_method": false}, "notes_on_the_results": {"notes": ["Electrons, whose edge lies at the zone-boundary point k = (0.5, 0, 0.5): 2900 mₑ in the ab plane and 2500 along c, with a harmonic mean of 2700. Their density-of-states mass, that of one band with both spins which would hold as many carriers as all their valleys do, is 39.9 mₑ. At the edge's own wavevector, the next band of its spin lies 0.01 eV higher. Among the states within 0.1 eV of the edge, that vertical distance falls to zero. The other spin's edge lies about 0.82 eV higher.", "The valence band comes within 0.02 eV of its top at the zone-boundary point k = (0.5, 0, 0.5) too.", "Holes, whose edge lies at the zone-boundary point k = (0, 0, 1.5): 3000 mₑ in the ab plane and 43000 along c, with a harmonic mean of 4400. Their band comes within 0.02 eV of that edge at the zone-boundary point k = (0.5, 0, 0.5), where the gap counts as direct. Their density-of-states mass, that of one band with both spins which would hold as many carriers as all their valleys do, is 20.8 mₑ. At the edge's own wavevector, the next band of its spin lies 0.78 eV lower. Among the states within 0.1 eV of the edge, that vertical distance falls to about 0.67 eV. The other spin's edge lies about 0.67 eV lower.", "HSE06 puts the conduction bottom at zone-boundary point k = (0, 0.5, 1), so the electrons' masses may differ from these.", "HSE06 puts the valence top at Γ, so the holes' masses may differ from these.", "The gap of these bands, 2.16 eV, is well under HSE06's, 4.40, so their edges may be other states than the real ones, or have other shapes.", "The conduction band may be cerium's 4f, which r²SCAN misplaces.", "The remaining notes are on the crystal's structure and ground state.", "The magnetic order is undecided, since the lowest states are too close to rank with confidence. The spins lie 7.9 Å or more apart and hardly couple, so they would be paramagnetic at all but the lowest temperatures."], "on_the_method": {"known_error": "We have no test on magnets or on bands as narrow as its electrons' and holes', whose masses depend strongly on the functional and the U, and whose real carriers often hop as small polarons."}}, "run_times": {"this_property": ["r²SCAN+U single point with band energies, 5 runs (10 atoms, 128 k-points, spin-polarised): from 20 s (bands at 30 k-points) to 2.4 min (bands at 320 k-points) on 16 vCPUs, summing to 5.0 min.", "BoltzTraP2, band interpolation and Boltzmann transport (10 atoms, 4 bands, 30 irreducible k-points): 3 s on 4 vCPUs (AMD EPYC).", "Together these used 80 vCPU-minutes."]}}